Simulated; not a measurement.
{"formula": "GaBO3", "space_group": "R-3c", "property": "an insulator's band gap by Slater's half-occupation idea, a semilocal stand-in for GW", "method": {"name": "the DFT-1/2 method, starting from the crystal as relaxed in r²SCAN", "program": "VASP 6.6.1; Quantum ESPRESSO 7.5 for the free atoms' tabulated potentials", "run_in": "PBEsol-1/2", "in_general": "Ferreira, Marques and Teles's method (2008) adds to PBEsol the change in an atom's potential on losing half an electron, cut off to give the widest gap. It is self-consistent, without spin–orbit coupling. Against Tran and Blaha's measured gaps (2017), ours average 0.3 eV too wide for 32 semiconductors (at worst 1.0), and too narrow for five wide-gap oxides (0.5), seven wide-gap halides (1.0), and copper(I) oxide and halides (0.9). Quantum ESPRESSO's atomic code gives that change in the potential, and VASP the levels. Our own scripts trim the change, add it to the PAW data, choose the shells and radii, and find the band edges.", "caveats": ["Its base functional and its rule for d shells were kept here partly because the alternatives overshot measured gaps further, and this crystal may have been among those compared."]}, "structure": {"cell": {"a": 4.572, "c": 14.198}, "sites": [["Ga", "6b", 0, 0, 0], ["B", "6a", 0, 0, 0.25], ["O", "18e", 0.301, 0, 0.25]], "relaxed_in": "r²SCAN", "starting_structure": "a measured one from the Crystallography Open Database"}, "values": {"band_gap_in_PBEsol-1/2_in_eV": 6.39, "excess_of_the_least_direct_gap_over_the_band_gap_in_PBEsol-1/2_in_eV": 0.06}, "notes_on_the_results": {"notes": ["Band gap in PBEsol-1/2, by VASP, on the structure that r²SCAN gave: 6.39 eV, indirect, from a point near k = (0.28, 0.28, 0) to Γ. The least direct gap is 6.45 eV, at Γ. Here k is in the reciprocal axes of the conventional cell.", "In plain PBEsol, the valence top's projection on the atoms' orbitals is 99% O p. Half an electron was taken from O 2p.", "The radius was scanned on a coarser k-mesh, where plain PBEsol gives a gap of 4.22 eV. With O 2p's potential cut off at 1.24, 1.45 and 1.70 Å, the gap is 6.34, 6.37 and 5.75 eV, so 1.35 Å was taken, at the peak of a curve through those.", "With the correction, the projection is 98% O p at the valence top, and 60% Ga s and 29% O s at the conduction bottom.", "Band gap in r²SCAN itself, by our DFT code in the ground state: 5.03 eV, direct, at Γ."]}, "run_times": {"this_calculation": ["VASP, PBEsol-1/2 ground state and band-edge search, with the coarser runs that choose the correction (10 atoms, 100 k-points): 49 s on 16 vCPUs (AMD EPYC)."]}}